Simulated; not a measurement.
{"formula": "Ca2YMoO6", "space_group": "P2_1/c", "property": "orbital make-up of the electronic states", "method": {"name": "r²SCAN+U (U = 2.7 eV on Mo), with Löwdin's projections of the states", "program": "our DFT code", "known_error": "In our tests on eleven compounds of Cr to Ni, VASP's U, which acts on other orbitals than our DFT code's, gave the d states 1 to 9 points more of the valence edge, in one made the lowest empty state another band's, and moved the d states' centre up by up to 0.4 eV and the anion's p down by up to 0.6 in the five where those were compared, while another choice of orbitals often changes a share by 10 to 60% of itself."}, "notes": ["Our DFT code projects the states on free atoms' orbitals, made orthogonal by Löwdin's method, and our own script averages over energy, so counts and shares are approximate.", "A shell's centre is the mean energy of the middle 80% of its filled states, over all its element's atoms, and its marks are the means around their 10% and 90% points. Its count includes its share of the bonds, so a formally empty shell has one too.", "What a shell has below the lowest energy that is counted, as in the 2s bands of N, O and F, is left out, so its count can be short.", "Energies are from the valence-band top, and states are counted down to −12 eV. A shell may have gaps between its marks, so its centre is a mean and needn't be a level. Weight in a distant band can pull a mark far out, and the centre too.", "The U lowers the filled states of the shell that it acts on and raises the empty ones, so these figures depend on its size.", "The shares of the highest filled and the lowest empty state are means over any states that are degenerate with them. Those within 0.3 eV can differ, since a flatter band nearby can outweigh that state.", "The rest of the states lies in shells that aren't named, such as most elements' outer s, or in no orbital, as between the atoms. Most metals' empty p shells aren't projected on, so their neighbours' counts and shares take in part of that weight.", "The empty d shell of Ca is projected on for the shares, and not for the counts.", "The d shells of Ca and Y are wide enough to take in part of the neighbours' states, so their weight in the filled states can be too high.", "The remaining notes are on the crystal's structure and ground state.", "The gap in r²SCAN+U may be too narrow, but a U on Mo or W can also open a gap in a crystal that is really a metal.", "r²SCAN+U can choose the wrong magnetic order, or give one to a crystal that really has none.", "A U can give moments to a compound with one d electron that really has none, as it does the metal SrVO₃, and VO₂, whose ions really pair."], "caution": "The crystal's structure or ground state is in some doubt; see the notes after the results.", "structure": {"cell": {"a": 5.547, "b": 5.792, "c": 9.839, "beta": 125.08}, "sites": [["Ca", "4e", 0.2385, 0.0566, 0.7499], ["Y", "2a", 0, 0, 0], ["Mo", "2d", 0.5, 0, 0.5], ["O", "4e", 0.1656, 0.1762, 0.4492], ["O", "4e", 0.2564, 0.7099, 0.4354], ["O", "4e", 0.377, 0.0494, 0.2652]], "relaxed_in": "r²SCAN+U (U = 2.7 eV on Mo)", "starting_structure": "a calculated one from the Alexandria database"}, "values": {"filled_shells": {"Y 4d": {"electrons_per_atom": 1.3, "centre_eV": -4.18, "lower_mark_eV": -5.9, "upper_mark_eV": -2.5}, "Mo 4d": {"electrons_per_atom": 3.5, "centre_eV": -5.08, "lower_mark_eV": -6.2, "upper_mark_eV": -1.0}, "O 2p": {"electrons_per_atom": 5.1, "centre_eV": -3.62, "lower_mark_eV": -5.6, "upper_mark_eV": -2.3}}, "shares_within_0.3_eV_of_the_valence_band_top_percent": {"O 2p": 46, "Mo 4d": 46, "Ca 3d": 2, "Y 4d": 2, "the rest": 4}, "shares_within_0.3_eV_of_the_conduction_band_bottom_percent": {"Mo 4d": 67, "O 2p": 18, "Y 4d": 9, "Ca 3d": 3, "the rest": 4}, "shares_of_the_highest_filled_state_percent": {"O 2p": 51, "Mo 4d": 44, "Ca 3d": 1, "the rest": 4}, "shares_of_the_lowest_empty_state_percent": {"Mo 4d": 69, "Y 4d": 13, "O 2p": 12, "Ca 3d": 2, "the rest": 4}, "other_spins_edge_below_the_valence_band_top_eV": 1.85, "other_spins_edge_above_the_conduction_band_bottom_eV": 0.55, "top_and_bottom_have_opposite_spins": false}, "ground_state": {"method": "r²SCAN+U", "program": "our DFT code", "energy_above_hull_meV_per_atom": 30, "magnetic_order": "ferromagnetic", "kind_of_order_is_decided_in_this_method": false}, "notes_on_the_results": {"notes": ["The remaining notes are on the crystal's structure and ground state.", "The magnetic order is undecided, since the lowest states are too close to rank with confidence.", "The gap depends on the order: in r²SCAN+U and on the same k-points, another state, with opposed spins and no net moment, has a gap that is 0.39 eV wider.", "The electrons with a U may settle in several states, and this is the lowest that a search found in this cell."]}, "run_times": {"this_property": ["Our DFT code, r²SCAN+U single point with density of states, 2 runs (20 atoms, 120 k-points, 700-point k-mesh for the density of states, spin-polarised): 99 s to 3.6 min each on 16 vCPUs.", "Of these, the runs added for the analysis of the shells (methods run: r²SCAN+U) used 57 vCPU-minutes.", "Of these, the runs added for the analysis of the band edges (methods run: r²SCAN+U) used 26 vCPU-minutes.", "A calculation may also rest on runs that weren't added for it."]}}